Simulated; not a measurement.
{"formula": "Au4Zn3", "space_group": "Im-3m", "property": "plasma frequency and Fermi velocity", "method": {"name": "r²SCAN", "program": "The DFT code and BoltzTraP2 26.3.1", "known_error": "In our tests on 28 metals, its plasma frequencies missed the measured ones by 13% in the median and were mostly too high, most of all in the magnets Fe and FeSn, at 1.7 and 2.6 times the measured."}, "notes": ["BoltzTraP2 interpolated the bands from 413 irreducible k-points. The sums over the Fermi surface are at 300 K, without spin–orbit coupling. The plasma frequency is Drude's, unscreened. All electrons are taken to have one mean free path λ, which isn't calculated. Correlations that make electrons heavier are left out."], "caution": "The crystal's structure or ground state is in some doubt; see the notes after the results.", "values": {"plasma_frequency_eV": 8.04, "rms_fermi_velocity_1e5_m_per_s": 11.8, "resistivity_times_mean_free_path_1e-16_ohm_m2": 9.55}, "structure": {"cell": {"a": 6.191}, "sites": [["Au", "8c", 0.25, 0.25, 0.25], ["Zn", "6b", 0, 0.5, 0.5]], "relaxed_in": "r²SCAN", "starting_structure": "a calculated one from the Open Quantum Materials Database"}, "ground_state": {"method": "r²SCAN", "program": "dft", "energy_above_hull_meV_per_atom": 36, "magnetic_order": "none"}, "notes_on_the_results": {"notes": ["On their own k-mesh, these sums have 0.30 states per eV and atom at the Fermi level.", "The remaining notes are on the crystal's structure and ground state.", "Another structure of this formula, one from Alexandria in space group R-3, lies 21 meV per atom below the crystal."]}, "run_times": {"this_property": ["r²SCAN single point with band energies, 3 runs (7 atoms, 8×8×8 k-mesh): from 9 s (bands at 35 k-points) to 17 s (bands at 165 k-points) on 4 vCPUs (AMD EPYC), summing to 37 s.", "r²SCAN single point with band energies, 4 runs (7 atoms, 8×8×8 k-mesh): from 9 s to 15 s (both of those: bands at 320 k-points) on 16 vCPUs (AMD EPYC), summing to 44 s.", "BoltzTraP2, band interpolation and Boltzmann transport, 4 runs (7 atoms, 3 bands): from 7 s (165 irreducible k-points) to 12 s (413 irreducible k-points) on 4 vCPUs (AMD EPYC), summing to 37 s.", "Together these used 17 vCPU-minutes."]}}